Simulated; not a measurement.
{"formula": "Sc4Rh2Ag", "space_group": "R-3m", "property": "plasma frequency and Fermi velocity", "method": {"name": "r²SCAN", "program": "The DFT code and BoltzTraP2 26.3.1", "known_error": "In our tests on 28 metals, its plasma frequencies missed the measured ones by 13% in the median and were mostly too high, most of all in the magnets Fe and FeSn, at 1.7 and 2.6 times the measured."}, "notes": ["BoltzTraP2 interpolated the bands from 168 irreducible k-points. The sums over the Fermi surface are at 300 K, without spin–orbit coupling. The plasma frequency is Drude's, unscreened. All electrons are taken to have one mean free path λ, which isn't calculated. Correlations that make electrons heavier are left out."], "values": {"plasma_frequency_eV": 3.92, "rms_fermi_velocity_1e5_m_per_s": 4.37, "resistivity_times_mean_free_path_1e-16_ohm_m2": 14.6, "lowest_plasma_frequency_eV": 3.82, "highest_plasma_frequency_eV": 3.97, "resistivity_times_mean_free_path_along_best_axis_1e-16_ohm_m2": 14.3, "resistivity_times_mean_free_path_along_worst_axis_1e-16_ohm_m2": 15.3}, "structure": {"cell": {"a": 4.607, "c": 22.152}, "sites": [["Sc", "6c", 0, 0, 0.1302], ["Sc", "6c", 0, 0, 0.3818], ["Rh", "6c", 0, 0, 0.2525], ["Ag", "3a", 0, 0, 0]], "relaxed_in": "r²SCAN", "starting_structure": "a calculated one from the Alexandria database"}, "ground_state": {"method": "r²SCAN", "program": "dft", "energy_above_hull_meV_per_atom": 57, "magnetic_order": "none"}, "notes_on_the_results": {"notes": ["The plasma frequency is 3.97 eV in the ab plane and 3.82 along c, with a root mean square of 3.92. On their own k-mesh, these sums have 0.60 states per eV and atom at the Fermi level.", "The resistivity times λ is 14.3 × 10⁻¹⁶ Ω m² in the ab plane and 15.3 along c, with a harmonic mean of 14.6."]}, "run_times": {"this_property": ["r²SCAN single point with band energies, 2 runs (7 atoms, 392 k-points): 11 s (bands at 58 k-points) and 18 s (bands at 168 k-points) on 4 vCPUs (AMD EPYC).", "r²SCAN single point with band energies (7 atoms, 392 k-points, bands at 320 k-points): 10 s on 16 vCPUs (AMD EPYC).", "BoltzTraP2, band interpolation and Boltzmann transport, 2 runs (7 atoms, 4 bands): 4 s (58 irreducible k-points) and 5 s (168 irreducible k-points) on 4 vCPUs (AMD EPYC).", "Together these used 5.2 vCPU-minutes."]}}